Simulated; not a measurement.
{"formula": "GdScO3", "space_group": "Pnma", "property": "phonon spectrum", "method": {"name": "harmonic phonons by finite displacements in r²SCAN", "program": "The DFT code for the forces and phonopy 4.13 for the interpolation, with our own scripts for the force constants and sums", "known_error": "In our tests of r²SCAN on magnetic insulators, mostly with a U, the highest optical frequency at Γ, without any longitudinal shift, was typically 1% from the measured one and at worst 35% (17 crystals), and the entropy, which lacks the spins' part, up to 22% too low (4)."}, "notes": ["The force constants are from frozen waves at 8 distinct wavevectors, on a superlattice that is at least 10 Å across.", "The LO–TO splitting is from Born charges and ε∞ found by perturbation theory with PBEsol, on the crystal as relaxed in PBEsol, so the longitudinal modes and the highest frequency are less sure than the rest.", "The sums over the modes are given whether or not the crystal survives to each temperature, and leave out anharmonicity, thermal expansion and the spins' part.", "An instability between the calculated wavevectors could be missed, as could a weak one to a uniform strain.", "The Debye temperature is that of a Debye spectrum with the same mean frequency, and can lie far from the usual one, which rests on the sound waves.", "The dispersion's lines are in the reciprocal axes of the conventional cell, and run from Γ up to the wave that doubles the primitive cell. A point with * is interpolated, which is least sure for the lowest branches, and can make a real mode imaginary. At ζ = 0 the longitudinal modes have their shift for that direction.", "Wavevectors q are in the reciprocal axes of the conventional cell.", "The remaining notes are on the crystal's structure and ground state.", "The gap in r²SCAN is typically 20 to 30% too narrow, by our tests.", "r²SCAN can choose the wrong magnetic order, or give one to a crystal that really has none."], "caution": "The crystal's structure or ground state is in some doubt; see the notes after the results.", "structure": {"cell": {"a": 5.75, "b": 7.944, "c": 5.479}, "sites": [["Gd", "4c", 0.0609, 0.25, 0.4819], ["Sc", "4a", 0, 0, 0], ["O", "4c", 0.4498, 0.25, 0.6221], ["O", "8d", 0.1953, 0.5638, 0.6929]], "relaxed_in": "r²SCAN", "starting_structure": "a measured one from the Crystallography Open Database"}, "values": {"has_imaginary_modes": false, "highest_frequency_cm-1": 664, "optical_frequencies_at_gamma_cm-1": [84, 97, 106, 109, 110, 113, 122, 124, 126, 155, 155, 166, 189, 193, 214, 226, 239, 240, 248, 284, 284, 288, 291, 293, 297, 316, 330, 332, 337, 338, 344, 358, 367, 373, 373, 373, 412, 415, 427, 438, 439, 445, 452, 463, 468, 474, 483, 485, 486, 495, 495, 529, 530, 553, 605, 655, 663], "frequencies_at_zone_boundary_cm-1": {"q = (1/2, 0, 1/2)": [52, 52, 78, 78, 98, 98, 103, 103, 107, 107, 161, 161, 172, 172, 208, 208, 221, 221, 227, 227, 235, 235, 254, 254, 254, 254, 306, 306, 319, 319, 331, 331, 349, 349, 381, 381, 384, 384, 403, 403, 406, 406, 418, 418, 448, 448, 469, 469, 487, 487, 489, 489, 519, 519, 572, 572, 634, 634, 642, 642], "q = (1/2, 1/2, 0)": [68, 68, 68, 68, 97, 97, 97, 97, 123, 123, 123, 123, 192, 192, 192, 192, 235, 235, 235, 235, 264, 264, 264, 264, 292, 292, 292, 292, 331, 331, 331, 331, 350, 350, 350, 350, 395, 395, 395, 395, 417, 417, 417, 417, 468, 468, 468, 468, 492, 492, 492, 492, 523, 523, 523, 523, 657, 657, 657, 657], "q = (0, 1/2, 0)": [69, 69, 75, 75, 81, 81, 105, 105, 125, 125, 134, 134, 152, 152, 185, 185, 217, 217, 227, 227, 257, 257, 270, 270, 294, 294, 300, 300, 322, 322, 330, 330, 358, 358, 359, 359, 381, 381, 391, 391, 430, 430, 442, 442, 460, 460, 473, 473, 490, 490, 497, 497, 512, 512, 523, 523, 629, 629, 661, 661], "q = (0, 0, 1/2)": [74, 74, 82, 82, 89, 89, 91, 91, 112, 112, 141, 141, 158, 158, 190, 190, 222, 222, 232, 232, 250, 250, 275, 275, 280, 280, 305, 305, 325, 325, 335, 335, 351, 351, 362, 362, 368, 368, 405, 405, 406, 406, 423, 423, 452, 452, 469, 469, 477, 477, 484, 484, 534, 534, 554, 554, 650, 650, 656, 656], "q = (1/2, 0, 0)": [78, 78, 79, 79, 92, 92, 103, 103, 117, 117, 131, 131, 157, 157, 213, 213, 214, 214, 246, 246, 247, 247, 268, 268, 293, 293, 301, 301, 313, 313, 336, 336, 358, 358, 361, 361, 375, 375, 400, 400, 414, 414, 422, 422, 466, 466, 469, 469, 485, 485, 498, 498, 525, 525, 530, 530, 644, 644, 664, 664], "q = (0, 1/2, 1/2)": [79, 79, 86, 86, 92, 92, 97, 97, 105, 105, 119, 119, 176, 176, 184, 184, 227, 227, 251, 251, 256, 256, 267, 267, 283, 283, 295, 295, 326, 326, 343, 343, 345, 345, 349, 349, 386, 386, 388, 388, 419, 419, 420, 420, 455, 455, 470, 470, 476, 476, 484, 484, 530, 530, 554, 554, 649, 649, 659, 659], "q = (1/2, 1/2, 1/2)": [86, 86, 86, 86, 90, 90, 90, 90, 124, 124, 124, 124, 205, 205, 205, 205, 220, 220, 220, 220, 236, 236, 236, 236, 297, 297, 297, 297, 319, 319, 319, 319, 372, 372, 372, 372, 393, 393, 393, 393, 405, 405, 405, 405, 462, 462, 462, 462, 486, 486, 486, 486, 543, 543, 543, 543, 643, 643, 643, 643]}, "dispersion_cm-1": {"(ζ, 0, 0)": {"ζ = 0": [0, 0, 0, 84, 99, 106, 109, 110, 113, 122, 124, 126, 155, 155, 166, 189, 213, 214, 226, 240, 248, 248, 284, 288, 291, 293, 295, 297, 316, 330, 332, 338, 344, 354, 367, 373, 373, 373, 407, 412, 415, 438, 439, 445, 452, 463, 468, 469, 474, 483, 485, 495, 495, 529, 530, 548, 605, 655, 661, 663], "ζ = 1/4*": [48, 55, 85, 86, 94, 100, 101, 107, 108, 119, 126, 140, 141, 160, 184, 195, 213, 224, 230, 230, 256, 261, 275, 277, 282, 293, 297, 302, 311, 335, 339, 341, 346, 358, 359, 365, 373, 378, 385, 408, 417, 421, 438, 439, 454, 465, 468, 473, 484, 488, 491, 493, 500, 520, 540, 542, 618, 659, 661, 663], "ζ = 1/2": [78, 78, 79, 79, 92, 92, 103, 103, 117, 117, 131, 131, 157, 157, 213, 213, 214, 214, 246, 246, 247, 247, 268, 268, 293, 293, 301, 301, 313, 313, 336, 336, 358, 358, 361, 361, 375, 375, 400, 400, 414, 414, 422, 422, 466, 466, 469, 469, 485, 485, 498, 498, 525, 525, 530, 530, 644, 644, 664, 664]}, "(0, ζ, 0)": {"ζ = 0": [0, 0, 0, 84, 97, 106, 109, 110, 113, 122, 126, 155, 155, 166, 169, 190, 193, 214, 226, 239, 240, 248, 284, 284, 291, 293, 297, 313, 316, 330, 332, 337, 344, 354, 358, 367, 373, 373, 412, 415, 427, 438, 439, 445, 451, 452, 463, 468, 483, 485, 486, 495, 495, 529, 530, 553, 605, 622, 655, 663], "ζ = 1/4*": [37, 41, 59, 86, 86, 101, 103, 107, 118, 120, 129, 146, 155, 161, 177, 191, 198, 216, 234, 236, 241, 250, 272, 284, 286, 293, 306, 307, 318, 328, 330, 334, 346, 356, 359, 368, 371, 377, 398, 407, 427, 437, 440, 441, 453, 466, 466, 477, 479, 489, 490, 496, 496, 526, 527, 537, 618, 626, 657, 663], "ζ = 1/2": [69, 69, 75, 75, 81, 81, 105, 105, 125, 125, 134, 134, 152, 152, 185, 185, 217, 217, 227, 227, 257, 257, 270, 270, 294, 294, 300, 300, 322, 322, 330, 330, 358, 358, 359, 359, 381, 381, 391, 391, 430, 430, 442, 442, 460, 460, 473, 473, 490, 490, 497, 497, 512, 512, 523, 523, 629, 629, 661, 661]}, "(0, 0, ζ)": {"ζ = 0": [0, 0, 0, 84, 97, 106, 110, 111, 113, 122, 124, 126, 155, 155, 189, 193, 205, 214, 226, 239, 240, 248, 284, 288, 291, 293, 296, 314, 316, 330, 337, 338, 338, 344, 358, 367, 373, 373, 404, 412, 427, 438, 439, 445, 452, 463, 468, 474, 483, 485, 486, 495, 495, 508, 530, 553, 605, 655, 656, 663], "ζ = 1/4*": [50, 51, 86, 93, 94, 95, 102, 104, 106, 109, 119, 135, 150, 176, 193, 194, 205, 208, 220, 230, 245, 268, 278, 281, 287, 291, 294, 298, 336, 336, 339, 341, 342, 354, 356, 363, 365, 375, 387, 396, 414, 431, 434, 442, 443, 460, 467, 473, 478, 480, 485, 487, 520, 524, 537, 560, 623, 654, 657, 662], "ζ = 1/2": [74, 74, 82, 82, 89, 89, 91, 91, 112, 112, 141, 141, 158, 158, 190, 190, 222, 222, 232, 232, 250, 250, 275, 275, 280, 280, 305, 305, 325, 325, 335, 335, 351, 351, 362, 362, 368, 368, 405, 405, 406, 406, 423, 423, 452, 452, 469, 469, 477, 477, 484, 484, 534, 534, 554, 554, 650, 650, 656, 656]}}, "density_of_states": {"bin_width_cm-1": 40, "percent_of_modes": [0, 4, 12, 5, 5, 8, 7, 7, 9, 9, 7, 8, 6, 6, 0, 1, 6]}, "mean_frequency_cm-1": 325, "mean_frequency_by_element_cm-1": {"Gd": 127, "Sc": 302, "O": 399}, "debye_temperature_of_the_mean_frequency_K": 624, "widest_gap_cm-1": 33, "branch_groups": [{"branches": 56, "range_cm-1": [0, 572], "kinetic_energy_percent": {"O": 58, "Gd": 21, "Sc": 21}}, {"branches": 4, "range_cm-1": [605, 664], "kinetic_energy_percent": {"O": 92}}], "zero_point_energy_meV_per_atom": 60.5, "vibrational_free_energy_meV_per_atom": {"50 K": 60, "100 K": 59, "200 K": 49, "298 K": 31, "600 K": -60, "1000 K": -236}, "vibrational_entropy_J_per_K_mol_atoms": {"50 K": 1.5, "100 K": 5.2, "200 K": 13.5, "298 K": 20.7, "600 K": 36.1, "1000 K": 48.3}, "isochoric_heat_capacity_J_per_K_mol_atoms": {"50 K": 3.2, "100 K": 8.1, "200 K": 16.0, "298 K": 19.9, "600 K": 23.5, "1000 K": 24.4}, "isochoric_specific_heat_at_298_K_J_per_g_K": 0.397, "mean_on_site_force_constant_N_per_m": {"Gd": 210, "Sc": 272, "O": 169}, "rms_displacement_along_one_axis_at_298_K_Å": {"Gd": 0.071, "Sc": 0.062, "O": 0.081}, "rms_displacement_along_one_axis_at_0_K_Å": {"Gd": 0.032, "Sc": 0.039, "O": 0.057}, "rms_displacement_by_axis_at_298_K_Å": {"Gd": {"a": 0.064, "b": 0.077, "c": 0.071}, "Sc": {"a": 0.061, "b": 0.062, "c": 0.063}, "O": {"a": 0.078, "b": 0.087, "c": 0.079}}}, "measured": ["The measured highest Raman-active phonon that isn't an LO mode is 669 cm⁻¹, at room temperature, by Raman scattering, on a single crystal (Chaix-Pluchery and Kreisel, arXiv:0904.3896, 2009).", "A measured frequency includes anharmonicity, which a harmonic one leaves out, and a mode that the measurement doesn't see can lie higher.", "Measured: highest zone-centre phonon 669 cm⁻¹ (single crystal, polarized Raman scattering at room temperature)."], "ground_state": {"method": "r²SCAN", "program": "dft", "energy_above_hull_meV_per_atom": 0, "magnetic_order": "antiferromagnetic"}, "notes_on_the_results": {"notes": ["The optical frequencies at Γ are without the shift of the longitudinal modes, which takes none above the highest.", "The zone's boundary is listed only where a wave doubles the cell. The softest mode there has 75% of its kinetic energy on Gd and 17% on O, and moves the atoms mostly along b.", "The forces are those of its calculated antiferromagnetic order at 0 K.", "The remaining notes are on the crystal's structure and ground state.", "Learned potentials relaxed some other structures of this formula and put them higher, and DFT didn't calculate them, so one may still be lower."]}, "run_times": {"this_property": ["r²SCAN single point (20 atoms, 64 k-points, spin-polarised): 46 s on 4 vCPUs (AMD EPYC).", "r²SCAN single point, 80 runs (spin-polarised): from 20 s (20 atoms, 64 k-points) to 2.5 min (40 atoms, 32 k-points) on 16 vCPUs, summing to 69 min.", "PBEsol single point, 2 runs (20 atoms, spin-polarised): 29 s (36 k-points) and 2.1 min (150 k-points) on 4 vCPUs (Intel Xeon).", "PBEsol relaxation (20 atoms, 36 k-points, spin-polarised, 6 steps): 11 s on 16 vCPUs (AMD EPYC).", "PBEsol single point with band energies (20 atoms, 150 k-points, bands at 70 k-points, spin-polarised): 24 s on 16 vCPUs (AMD EPYC).", "PBEsol single point with band energies (20 atoms, 150 k-points, bands at 4 k-points, spin-polarised): 72 s on 4 vCPUs (Intel Xeon).", "PBEsol DFPT permittivity and Born charges with their ground state (20 atoms, 36 k-points, 144-point k-mesh for the field's response in a reduced basis, spin-polarised): 2.3 min on 16 vCPUs (AMD EPYC).", "phonopy, phonon spectrum and thermal properties from given force constants (20 atoms): 4 s on 4 vCPUs (AMD EPYC).", "phonopy, phonon density of states from given force constants (20 atoms): 2 s on 4 vCPUs (AMD EPYC).", "phonopy, phonon dispersion from given force constants (20 atoms): 2 s on 4 vCPUs (AMD EPYC).", "Together these used 19 vCPU-hours."]}}